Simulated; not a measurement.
{"formula": "Y2Bi2O7", "space_group": "P2_1", "property": "electric field gradients and quadrupole couplings", "method": {"name": "r²SCAN", "program": "dft", "known_error": "In our tests on 74 crystals, 83 quadrupole couplings of various elements lay typically 10% from the measured ones, and within 25% four times in five, though small ones can be far off."}, "notes": ["The gradients are for atoms at rest. Vzz is the tensor's principal value of largest size. A coupling is the size of eQVzz/h, for the isotope's tabulated quadrupole moment Q (Stone, IAEA, INDC(NDS)-0833, 2021, and for Bi arXiv:2503.19488). A site's number counts its element's sites in the structure's order. The gradients are calculated with harder PAW data than usual, which can change the gradients at elements other than Bi by about a tenth.", "Spin–orbit coupling is left out, which can move the gradients at and beside Bi. In our tests it moved some heavy elements' by next to nothing, and Bi's in Bi₂Se₃ by over half.", "The remaining notes are on the crystal's structure and ground state.", "The gap in r²SCAN is typically 20 to 30% too narrow, by our tests."], "caution": "Some of these results are doubtful; see the notes after them.", "structure": {"cell": {"a": 8.407, "b": 5.556, "c": 13.847, "beta": 98.23}, "sites": [["Y", "2a", 0.1226, 0, 0.0432], ["Y", "2a", 0.2721, 0.4428, 0.8702], ["Y", "2a", 0.3116, 0.8717, 0.6494], ["Y", "2a", 0.3209, 0.4459, 0.4519], ["Bi", "2a", 0.0061, 0.931, 0.7918], ["Bi", "2a", 0.0081, 0.4243, 0.5993], ["Bi", "2a", 0.3529, 0.9379, 0.2923], ["Bi", "2a", 0.4294, 0.4512, 0.154], ["O", "2a", 0.0499, 0.2257, 0.9053], ["O", "2a", 0.1023, 0.7177, 0.9246], ["O", "2a", 0.1195, 0.7049, 0.522], ["O", "2a", 0.141, 0.6971, 0.33], ["O", "2a", 0.1439, 0.5886, 0.7219], ["O", "2a", 0.1635, 0.1692, 0.3759], ["O", "2a", 0.2127, 0.2267, 0.5837], ["O", "2a", 0.2118, 0.2551, 0.1756], ["O", "2a", 0.3096, 0.7795, 0.1411], ["O", "2a", 0.3329, 0.0815, 0.8129], ["O", "2a", 0.3792, 0.3149, 0.0172], ["O", "2a", 0.4404, 0.5465, 0.3123], ["O", "2a", 0.4527, 0.6426, 0.7853], ["O", "2a", 0.4648, 0.7017, 0.5518]], "relaxed_in": "r²SCAN", "starting_structure": "a calculated one from the Alexandria database"}, "values": {"sites": {"Y1": {"Vzz_1e21_V_per_m2": 9.38, "asymmetry": 0.08}, "Y2": {"Vzz_1e21_V_per_m2": 9.86, "asymmetry": 0.46}, "Y3": {"Vzz_1e21_V_per_m2": -3.05, "asymmetry": 0.57}, "Y4": {"Vzz_1e21_V_per_m2": -10.4, "asymmetry": 0.75}, "Bi1": {"Vzz_1e21_V_per_m2": -29.8, "asymmetry": 0.2, "Vzz_axis": "at 45° to its shortest bond (to O)", "isotope": "209Bi", "quadrupole_coupling_size_MHz": 304, "highest_NQR_line_MHz": 50.4}, "Bi2": {"Vzz_1e21_V_per_m2": -30.0, "asymmetry": 0.92, "Vzz_axis": "towards a neighbouring O", "isotope": "209Bi", "quadrupole_coupling_size_MHz": 306, "highest_NQR_line_MHz": 47.3}, "Bi3": {"Vzz_1e21_V_per_m2": 20.8, "asymmetry": 0.78, "Vzz_axis": "at 68° to its shortest bond (to O)", "isotope": "209Bi", "quadrupole_coupling_size_MHz": 212, "highest_NQR_line_MHz": 33.5}, "Bi4": {"Vzz_1e21_V_per_m2": 25.8, "asymmetry": 0.32, "Vzz_axis": "at 70° to its shortest bond (to O)", "isotope": "209Bi", "quadrupole_coupling_size_MHz": 263, "highest_NQR_line_MHz": 43.5}, "O1": {"Vzz_1e21_V_per_m2": 4.08, "asymmetry": 0.18, "isotope": "17O", "quadrupole_coupling_size_MHz": 2.53, "highest_NQR_line_MHz": 0.753}, "O2": {"Vzz_1e21_V_per_m2": 3.93, "asymmetry": 0.37, "isotope": "17O", "quadrupole_coupling_size_MHz": 2.43, "highest_NQR_line_MHz": 0.712}, "O3": {"Vzz_1e21_V_per_m2": 8.85, "asymmetry": 0.78, "isotope": "17O", "quadrupole_coupling_size_MHz": 5.48, "highest_NQR_line_MHz": 1.5}, "O4": {"Vzz_1e21_V_per_m2": 7.95, "asymmetry": 0.25, "isotope": "17O", "quadrupole_coupling_size_MHz": 4.92, "highest_NQR_line_MHz": 1.46}, "O5": {"Vzz_1e21_V_per_m2": 7.87, "asymmetry": 0.19, "isotope": "17O", "quadrupole_coupling_size_MHz": 4.87, "highest_NQR_line_MHz": 1.45}, "O6": {"Vzz_1e21_V_per_m2": 11.1, "asymmetry": 0.23, "isotope": "17O", "quadrupole_coupling_size_MHz": 6.9, "highest_NQR_line_MHz": 2.05}, "O7": {"Vzz_1e21_V_per_m2": 12.4, "asymmetry": 0.41, "isotope": "17O", "quadrupole_coupling_size_MHz": 7.66, "highest_NQR_line_MHz": 2.23}, "O8": {"Vzz_1e21_V_per_m2": -7.07, "asymmetry": 0.66, "isotope": "17O", "quadrupole_coupling_size_MHz": 4.38, "highest_NQR_line_MHz": 1.23}, "O9": {"Vzz_1e21_V_per_m2": 10.3, "asymmetry": 0.63, "isotope": "17O", "quadrupole_coupling_size_MHz": 6.36, "highest_NQR_line_MHz": 1.79}, "O10": {"Vzz_1e21_V_per_m2": 11.9, "asymmetry": 0.14, "isotope": "17O", "quadrupole_coupling_size_MHz": 7.36, "highest_NQR_line_MHz": 2.2}, "O11": {"Vzz_1e21_V_per_m2": 13.0, "asymmetry": 0.08, "isotope": "17O", "quadrupole_coupling_size_MHz": 8.05, "highest_NQR_line_MHz": 2.41}, "O12": {"Vzz_1e21_V_per_m2": 6.39, "asymmetry": 0.77, "isotope": "17O", "quadrupole_coupling_size_MHz": 3.95, "highest_NQR_line_MHz": 1.09}, "O13": {"Vzz_1e21_V_per_m2": 8.25, "asymmetry": 0.34, "isotope": "17O", "quadrupole_coupling_size_MHz": 5.11, "highest_NQR_line_MHz": 1.5}, "O14": {"Vzz_1e21_V_per_m2": 2.74, "asymmetry": 0.59, "isotope": "17O", "quadrupole_coupling_size_MHz": 1.7, "highest_NQR_line_MHz": 0.48}}}, "ground_state": {"method": "r²SCAN", "program": "dft", "energy_above_hull_meV_per_atom": 76, "magnetic_order": "none"}, "notes_on_the_results": {"notes": ["By Löwdin's projections, Bi1's p orbital along the axis of Vzz holds 0.60 electrons, and the two across it 0.52 each on average; Bi2's p orbital along the axis of Vzz holds 0.56 electrons, and the two across it 0.56 each on average; Bi4's p orbital along the axis of Vzz holds 0.56 electrons, and the two across it 0.57 each on average. These counts move charge from anions to cations, so they compare only between sites with like neighbours, and to about 0.03 electron. In our tests an imbalance of under 0.2 electron followed the gradient poorly.", "Where the asymmetry is near 1, Vzz's sign and axis say little."]}, "run_times": {"this_property": ["r²SCAN single point with electric field gradients (44 atoms, 72 k-points, 800 eV cutoff): 2.0 min on 16 vCPUs (AMD EPYC).", "r²SCAN single point (44 atoms, 72 k-points): 72 s on 16 vCPUs (AMD EPYC).", "Together these used 51 vCPU-minutes."]}}